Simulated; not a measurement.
{"material": "NiAs on CdS(000-1)", "family": "semiconductors under one contact", "design": {"semiconductor": "CdS", "face": "(000-1)", "contact": "NiAs"}, "name": "NiAs on CdS(000-1)", "semiconductor": "CdS", "semiconductor_face": "(000-1)", "contact": "NiAs", "contact_structure": "NiAs type", "contact_space_group": "P6_3/mmc", "spin": "none, so any magnetic order is left out", "terminating_element": null, "segregated_element": null, "method": "Periodic cells of alternating semiconductor and contact, each with two interfaces and its own orientation of the contact, which takes the strain. The learned potential PET-MAD chose each cell's endings and arrangement. Our DFT code then relaxed all but the semiconductor's middle in r²SCAN (PAW, 480 eV). A barrier joins r²SCAN's Fermi level to the bulk's HSE06 band edges through the electrostatic potential in that middle, with spin–orbit coupling in the valence edge. It is the named face's, and the interface energy is the mean of that face's and the opposite one's. The interface energy is against the bulk semiconductor and the strained contact, whose strain energy is the learned potential's, at the chemical potentials given, which are in the middle of any range that is left free, and against the pure element for any added atoms. That with no reservoir has each cell at the potentials that favour it least, of those that the two crystals allow. A relaxation has settled once its forces are under 0.12 eV/Å and the next step promises under 0.03 eV, or once they are under 0.35 eV/Å and two steps have gained under 0.03 eV.", "check_against_measurements": {"summary": "The calculated electron barriers were compared with 84 published values, for cleanly laid metals and a few silicides on 16 semiconductors, and their difference between two semiconductors under one contact was 0.42 eV off (root mean square), or 0.38 eV without two partly finished cases. Diamond, SiC, GaN and ZnO were then set aside, as their barriers had been 0.6 to 1.2 eV off in separate checks of changing the contact, and on the other eleven it was 0.30 eV off, against 0.58 eV for predicting none, with barriers that were 0.16 eV too low on average, and nearly 0.4 eV on ZnS, ZnTe and CdTe. The difference between two contacts on one III–V crystal was worse than predicting none, and so was that between two nitrides or other such compounds on Si or Ge. On Ge, counting a later comparison, six of the seven contacts that were calculated under 0.35 eV measure 0.49 to 0.60. The ordered alloys, InAs, GaSb, AlSb, AlP, BP, BAs, BeTe, CdSe, the polar faces of CdS, compound contacts on any of these but Si and Ge, hole barriers, interface energies and the effect of changing the face are unchecked.", "properties": {"electron barrier": {"bar": "missed, with an error in a change of 0.42 eV, against a bar of 0.40 and 1.50 for predicting no change, once two partly finished cases are counted", "least_change_taken_as_resolved": "0.45 eV"}}, "failed": {"a barrier's change between two contacts on one III–V crystal": "an error in a change of 0.22 eV, against a bar of 0.40 and 0.17 for predicting no change", "a barrier's change between two nitrides or other such compounds on Si or Ge": "an error in a change of 0.36 eV, against a bar of 0.40 and 0.26 for predicting no change"}}, "notes": ["with one cell, the barrier is that of the arrangement found, and another search could give a different one", "on this polar face the barrier is rough, as the potential's slope in the semiconductor's middle is followed in a straight line to the face", "arsenic's chemical potential is against its layers as r²SCAN relaxed them, which lie much further apart than in grey arsenic", "every interface is clean and at 0 K; the search lets the outer 3 to 4 Å of each crystal mix, which for a reactive metal can take up most or all of the contact, as that may be only 11 Å thick", "the search is short and can miss the lowest arrangement, and the barriers have no image lowering or band bending", "the k-mesh is shifted to leave out the zone's centre, so states at a band's very edge aren't sampled; a negative barrier means that the Fermi level lies in the band, and its size is rough", "VASP supplied the band edges' small steps from the k-mesh to the true extrema, and the spin–orbit shift", "the search could add or remove outer atoms, so the element that meets the contact needn't be the one that usually ends this face"], "caution": "Some of these results are doubtful; see the notes after them.", "electron_barrier_eV": 0.48, "hole_barrier_eV": 1.68, "hse06_band_gap_eV": 2.16, "interface_energy_J_per_m2": 0.74, "interface_energy_with_no_reservoir_J_per_m2": 1.32, "values_are": "means over the cells", "cells_without_a_result": 0, "barrier_standard_error_eV": 0.14, "barrier_standard_error_is": "from the 0.14 eV by which such a contact's cells usually scatter", "chemical_potentials_against_the_elements_eV": {"Cd": -0.81, "S": -0.81, "Ni": -0.29, "As": -0.29}, "cells": [{"contact_face": "(0001)", "contact_strains_percent": [0.3, 0.3], "area_angstrom2": 45.2, "formula": "As20Cd21Ni23S24", "electron_barrier_eV": 0.48, "hole_barrier_eV": 1.68, "interface_energy_J_per_m2": 0.74, "rough_electron_barrier_at_the_opposite_face_eV": 0.36, "k_mesh": [4, 4, 1], "largest_force_eV_per_angstrom": 0.042, "relaxation_settled": true, "thickest_mixed_layer_angstrom": 0.0, "contact_atoms": 43, "contact_atoms_over_3.6_angstrom_from_the_semiconductors": 29, "structure_from_the_learned_potential": {"lattice_angstrom": [[6.256, 3.612, 0.0], [-6.256, 3.612, 0.0], [2.062, 2.393, 38.866]], "species": ["Ni", "Ni", "Ni", "Ni", "As", "As", "As", "As", "Ni", "Ni", "Ni", "Ni", "S", "S", "S", "Cd", "Cd", "Cd", "S", "S", "S", "Cd", "Cd", "Cd", "S", "S", "S", "Cd", "Cd", "Cd", "S", "S", "S", "Cd", "Cd", "Cd", "S", "S", "S", "Cd", "Cd", "Cd", "S", "S", "S", "Cd", "Cd", "Cd", "S", "S", "S", "Cd", "Cd", "Cd", "S", "S", "S", "Ni", "Ni", "Ni", "As", "As", "As", "As", "Ni", "Ni", "Ni", "Ni", "As", "As", "As", "As", "Ni", "Ni", "Ni", "Ni", "As", "As", "As", "As", "Ni", "Ni", "Ni", "Ni", "As", "As", "As", "As"], "cartesian_positions_angstrom": [[0.994, 6.561, -14.832], [1.02, 3.099, -14.832], [-1.987, 4.808, -14.828], [-2.072, 1.212, -14.75], [2.093, 1.21, -13.849], [2.042, 4.817, -13.384], [-1.013, 3.061, -13.381], [-1.007, 6.587, -13.383], [-2.273, 4.828, -12.345], [-5.105, 3.181, -12.346], [1.145, 2.848, -12.344], [-2.078, 1.212, -12.235], [3.105, 3.022, -11.239], [-3.102, 3.043, -11.239], [0.021, 1.181, -11.237], [0.013, 0.053, -8.873], [-2.124, 3.598, -8.87], [2.125, 3.584, -8.872], [0.004, 4.821, -8.19], [4.174, 4.818, -8.022], [-4.165, 4.82, -8.007], [-4.17, 4.816, -5.5], [-2.085, 1.204, -5.5], [0.0, 4.816, -5.5], [-2.085, 3.612, -4.666], [0.0, 0.0, -4.666], [2.085, 3.612, -4.666], [-2.085, 3.612, -2.112], [0.0, 0.0, -2.112], [2.085, 3.612, -2.112], [-4.17, 4.816, -1.277], [-2.085, 1.204, -1.277], [0.0, 4.816, -1.277], [-4.17, 4.816, 1.277], [-2.085, 1.204, 1.277], [0.0, 4.816, 1.277], [-2.085, 3.612, 2.112], [0.0, 0.0, 2.112], [2.085, 3.612, 2.112], [-2.085, 3.612, 4.666], [0.0, 0.0, 4.666], [2.085, 3.612, 4.666], [-4.17, 4.816, 5.5], [-2.085, 1.204, 5.5], [0.0, 4.816, 5.5], [4.22, 4.762, 8.044], [2.008, 1.18, 8.044], [0.014, 4.884, 8.045], [-2.089, 3.61, 8.718], [2.082, 3.609, 8.806], [6.251, 3.61, 9.078], [-2.094, 3.606, 11.206], [2.075, 3.606, 11.325], [6.244, 3.608, 11.721], [-4.053, 4.845, 12.242], [-2.191, 1.292, 12.244], [-0.043, 4.682, 12.243], [2.924, 1.767, 14.253], [0.062, 3.784, 14.251], [3.233, 5.257, 14.255], [-2.098, 3.603, 15.18], [4.136, 3.491, 15.38], [0.94, 1.868, 15.379], [1.132, 5.45, 15.383], [6.24, 3.605, 16.476], [-0.013, 3.65, 16.66], [3.15, 5.386, 16.664], [3.073, 1.78, 16.664], [-1.064, 5.432, 17.841], [2.07, 3.605, 17.844], [-4.199, 3.588, 17.843], [-1.034, 1.796, 17.84], [3.118, 1.796, 19.108], [-0.017, 3.602, 19.104], [6.243, 3.605, 19.067], [3.114, 5.417, 19.108], [-2.092, 3.605, 20.34], [1.024, 1.798, 20.332], [1.019, 5.406, 20.332], [4.162, 3.608, 20.33], [3.126, 1.818, 21.575], [-0.015, 3.602, 21.59], [6.223, 3.602, 21.572], [3.126, 5.398, 21.574], [-1.049, 5.389, 22.843], [2.049, 3.612, 22.84], [-4.185, 3.606, 22.749], [-1.039, 1.812, 22.843]]}, "structure_relaxed_in_r2scan": {"lattice_angstrom": [[6.256, 3.612, 0.0], [-6.256, 3.612, 0.0], [2.078, 2.388, 38.901]], "species": ["Ni", "Ni", "Ni", "Ni", "As", "As", "As", "As", "Ni", "Ni", "Ni", "Ni", "S", "S", "S", "Cd", "Cd", "Cd", "S", "S", "S", "Cd", "Cd", "Cd", "S", "S", "S", "Cd", "Cd", "Cd", "S", "S", "S", "Cd", "Cd", "Cd", "S", "S", "S", "Cd", "Cd", "Cd", "S", "S", "S", "Cd", "Cd", "Cd", "S", "S", "S", "Cd", "Cd", "Cd", "S", "S", "S", "Ni", "Ni", "Ni", "As", "As", "As", "As", "Ni", "Ni", "Ni", "Ni", "As", "As", "As", "As", "Ni", "Ni", "Ni", "Ni", "As", "As", "As", "As", "Ni", "Ni", "Ni", "Ni", "As", "As", "As", "As"], "cartesian_positions_angstrom": [[1.0, 6.558, -14.806], [1.001, 3.091, -14.808], [-2.007, 4.816, -14.815], [-2.094, 1.21, -14.729], [2.097, 1.211, -13.82], [2.033, 4.816, -13.395], [-1.012, 3.075, -13.413], [-1.003, 6.577, -13.412], [-2.26, 4.825, -12.321], [-5.11, 3.178, -12.324], [1.146, 2.854, -12.325], [-2.069, 1.212, -12.248], [3.11, 3.027, -11.247], [-3.1, 3.037, -11.244], [0.012, 1.182, -11.239], [0.009, 0.043, -8.893], [-2.123, 3.602, -8.896], [2.121, 3.582, -8.894], [0.004, 4.816, -8.178], [4.172, 4.82, -8.012], [-4.17, 4.818, -8.001], [-4.17, 4.816, -5.5], [-2.085, 1.204, -5.5], [0.0, 4.816, -5.5], [-2.085, 3.612, -4.666], [0.0, 0.0, -4.666], [2.085, 3.612, -4.666], [-2.085, 3.612, -2.112], [0.0, 0.0, -2.112], [2.085, 3.612, -2.112], [-4.17, 4.816, -1.277], [-2.085, 1.204, -1.277], [0.0, 4.816, -1.277], [-4.17, 4.816, 1.277], [-2.085, 1.204, 1.277], [0.0, 4.816, 1.277], [-2.085, 3.612, 2.112], [0.0, 0.0, 2.112], [2.085, 3.612, 2.112], [-2.085, 3.612, 4.666], [0.0, 0.0, 4.666], [2.085, 3.612, 4.666], [-4.17, 4.816, 5.5], [-2.085, 1.204, 5.5], [0.0, 4.816, 5.5], [4.222, 4.76, 8.05], [2.002, 1.175, 8.049], [0.008, 4.892, 8.05], [-2.093, 3.608, 8.699], [2.077, 3.608, 8.785], [6.247, 3.61, 9.078], [-2.107, 3.611, 11.195], [2.064, 3.603, 11.311], [6.234, 3.606, 11.747], [-4.057, 4.847, 12.234], [-2.21, 1.3, 12.225], [-0.056, 4.674, 12.226], [2.944, 1.722, 14.261], [0.007, 3.804, 14.258], [3.259, 5.288, 14.255], [-2.098, 3.601, 15.222], [4.152, 3.484, 15.36], [0.923, 1.873, 15.342], [1.133, 5.461, 15.359], [6.236, 3.609, 16.513], [0.002, 3.665, 16.65], [3.143, 5.352, 16.647], [3.021, 1.81, 16.656], [-1.072, 5.44, 17.817], [2.047, 3.609, 17.862], [-4.213, 3.589, 17.825], [-1.041, 1.795, 17.821], [3.127, 1.798, 19.115], [-0.018, 3.608, 19.116], [6.232, 3.603, 19.093], [3.13, 5.412, 19.105], [-2.069, 3.605, 20.383], [1.052, 1.796, 20.344], [1.048, 5.412, 20.341], [4.181, 3.608, 20.371], [3.152, 1.813, 21.616], [0.005, 3.596, 21.619], [6.232, 3.604, 21.618], [3.147, 5.4, 21.61], [-1.044, 5.379, 22.894], [2.051, 3.605, 22.829], [-4.182, 3.605, 22.805], [-1.047, 1.813, 22.893]]}}], "notes_on_the_results": {"notes": ["in cell 1 the two interfaces together are rich in the semiconductor's anions, as the search could choose among a face's endings and add atoms; a real contact with fewer to draw on could have another barrier", "the search could add or remove atoms at the chemical potentials given, as if from a reservoir, and the interface energy includes what that gained; had the two crystals been their only source, with pure elements left over, the same cells would give 1.32 J/m², or less if those elements reacted in turn", "the calculated gap is 0.2 to 0.4 eV narrower than the measured one"]}, "run_times": ["structure search with the learned potential PET-MAD (88 atoms): 587 s on 16 vCPUs (AMD EPYC).", "r²SCAN relaxation in our DFT code (88 atoms): 65 s on 16 vCPUs (AMD EPYC).", "r²SCAN single point in our DFT code (88 atoms): 229 s on 16 vCPUs (AMD EPYC)."]}